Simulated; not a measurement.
{"material": "amorphous B₀.₆Si₀.₄O₁.₀₃N₀.₄₄ on 4H-SiC", "family": "amorphous insulators on GaN and silicon carbide", "design": {"channel": "4H-SiC", "host": "B", "guest": "Si", "share": 0.4, "nitrogen": 0.3}, "what": "one periodic stack of amorphous B₀.₆Si₀.₄O₁.₀₃N₀.₄₄ and 4H-SiC(0001), with two interfaces", "formula": "B30C120H24N26O58Si140", "method": "Quenched from the melt with the learned potential PET-MAD, and partly relaxed in r²SCAN with the channel's inner planes held. The barriers use this stack's line-up, HSE06 edges for the channel, and dielectric-dependent PBE0 edges for the vibrating glass. The channel is two mirrored halves, whose backs are capped with hydrogen and face each other across a gap.", "check_against_measurements": {"summary": "Barriers for holes were compared with 18 photoemission values from three groups, mostly of simple oxides on GaN. A change of insulator within one group's values was 0.63 eV off, against 1.03 eV for predicting no change, but among the metal oxides alone it was hardly better than predicting no change. Barriers for electrons failed the same check (1.6 eV off, no better than no change), and oxynitrides, the interface's own dipole and the other properties are unchecked.", "properties": {"barrier for holes": {"bar": "missed, with an error in a change of 0.63 eV, where 0.5 was allowed and predicting no change gives 1.03", "least_change_taken_as_resolved": "0.65 eV"}}, "failed": {"barrier for electrons": "an error in a change of 1.63 eV, against a bar of 0.50 and 1.60 for predicting no change"}}, "known_limit": "Against 12 measured cases on GaN and SiC, ten of this method's conduction edges were within about 0.8 eV, as often high as low. MgO's was about 3 eV too low, and that of an oxide of Al and Ti 1.5 eV too high. So a change in the barrier for electrons between insulators was no better than predicting none.", "caveats": ["By our own rule, a cell is partly crystallised if its cations' strongest Bragg peak is over half a perfect crystal's. Glassy ones have 0.15 to 0.4 of it, and some lie between.", "The hybrid's gaps of these glasses can miss those of real films by about 2 eV either way. Silica's is 9.9 eV against a measured 8.9 (Afanas'ev and Stesmans, 2000), and MgO's barriers on GaN are 2.3 eV for holes and 0.1 for electrons, against a measured 1.2 and 2.8 (Supardan and colleagues, 2019)."], "quench_ps": 13.8, "partly_crystallised": false, "strongest_bragg_peak_of_the_cations": 0.16, "barriers_ev": {"electrons": 4.022, "holes": 0.708}, "r2scan_gap_at_one_k_point_ev": 0.129, "largest_force_left_ev_angstrom": 0.083, "structure_from_learned_potential": {"lattice_angstrom": [[9.228, 5.328, 0.0], [-9.228, 5.328, 0.0], [0.0, 0.0, 46.825]], "sites_fractional": [["Si", 0.9988, 0.5001, 0.5836], ["Si", 0.1615, 0.8306, 0.5858], ["Si", 0.9956, 0.0077, 0.5861], ["Si", 0.1717, 0.3375, 0.5847], ["Si", 0.3268, 0.6661, 0.5844], ["Si", 0.3302, 0.1687, 0.5831], ["Si", 0.4939, 0.5014, 0.5849], ["Si", 0.6714, 0.8406, 0.5855], ["Si", 0.4898, 0.9989, 0.5856], ["Si", 0.66, 0.3306, 0.5857], ["Si", 0.828, 0.6628, 0.5898], ["Si", 0.8312, 0.1746, 0.5852], ["C", 0.1633, 0.6681, 0.5702], ["C", 0.3256, 0.9982, 0.5711], ["C", 0.1636, 0.1672, 0.5717], ["C", 0.3316, 0.5035, 0.5707], ["C", 0.4985, 0.8343, 0.574], ["C", 0.4983, 0.3367, 0.5713], ["C", 0.6659, 0.6681, 0.5739], ["C", 0.8319, 0.0069, 0.5714], ["C", 0.6612, 0.1651, 0.5718], ["C", 0.8289, 0.4992, 0.5736], ["C", 0.9935, 0.834, 0.575], ["C", 0.0014, 0.3345, 0.5718], ["Si", 0.1662, 0.667, 0.5308], ["Si", 0.3317, 0.9992, 0.5311], ["Si", 0.1657, 0.1662, 0.5312], ["Si", 0.3327, 0.5005, 0.5309], ["Si", 0.5001, 0.8339, 0.532], ["Si", 0.5003, 0.3342, 0.5312], ["Si", 0.6673, 0.6668, 0.5323], ["Si", 0.8332, 0.0016, 0.5313], ["Si", 0.6656, 0.1661, 0.5315], ["Si", 0.832, 0.5002, 0.5321], ["Si", 0.9983, 0.833, 0.5326], ["Si", 0.0004, 0.3333, 0.5313], ["C", 0.1667, 0.5, 0.5182], ["C", 0.3333, 0.8333, 0.5182], ["C", 0.1667, 1.0, 0.5182], ["C", 0.3333, 0.3333, 0.5182], ["C", 0.5, 0.6667, 0.5182], ["C", 0.5, 0.1667, 0.5182], ["C", 0.6667, 0.5, 0.5182], ["C", 0.8333, 0.8333, 0.5182], ["C", 0.6667, 1.0, 0.5182], ["C", 0.8333, 0.3333, 0.5182], ["C", 0.0, 0.6667, 0.5182], ["C", 0.0, 0.1667, 0.5182], ["Si", 0.1667, 0.5, 0.4777], ["Si", 0.3333, 0.8333, 0.4777], ["Si", 0.1667, 1.0, 0.4777], ["Si", 0.3333, 0.3333, 0.4777], ["Si", 0.5, 0.6667, 0.4777], ["Si", 0.5, 0.1667, 0.4777], ["Si", 0.6667, 0.5, 0.4777], ["Si", 0.8333, 0.8333, 0.4777], ["Si", 0.6667, 1.0, 0.4777], ["Si", 0.8333, 0.3333, 0.4777], ["Si", 0.0, 0.6667, 0.4777], ["Si", 0.0, 0.1667, 0.4777], ["C", 0.1667, 0.6667, 0.4642], ["C", 0.3333, 0.0, 0.4642], ["C", 0.1667, 0.1667, 0.4642], ["C", 0.3333, 0.5, 0.4642], ["C", 0.5, 0.8333, 0.4642], ["C", 0.5, 0.3333, 0.4642], ["C", 0.6667, 0.6667, 0.4642], ["C", 0.8333, 0.0, 0.4642], ["C", 0.6667, 0.1667, 0.4642], ["C", 0.8333, 0.5, 0.4642], ["C", 0.0, 0.8333, 0.4642], ["C", 0.0, 0.3333, 0.4642], ["Si", 0.1667, 0.6667, 0.4239], ["Si", 0.3333, 0.0, 0.4239], ["Si", 0.1667, 0.1667, 0.4239], ["Si", 0.3333, 0.5, 0.4239], ["Si", 0.5, 0.8333, 0.4239], ["Si", 0.5, 0.3333, 0.4239], ["Si", 0.6667, 0.6667, 0.4239], ["Si", 0.8333, 0.0, 0.4239], ["Si", 0.6667, 0.1667, 0.4239], ["Si", 0.8333, 0.5, 0.4239], ["Si", 0.0, 0.8333, 0.4239], ["Si", 0.0, 0.3333, 0.4239], ["C", 1.0, 0.5, 0.4106], ["C", 0.1667, 0.8333, 0.4106], ["C", 0.0, 0.0, 0.4106], ["C", 0.1667, 0.3333, 0.4106], ["C", 0.3333, 0.6667, 0.4106], ["C", 0.3333, 0.1667, 0.4106], ["C", 0.5, 0.5, 0.4106], ["C", 0.6667, 0.8333, 0.4106], ["C", 0.5, 1.0, 0.4106], ["C", 0.6667, 0.3333, 0.4106], ["C", 0.8333, 0.6667, 0.4106], ["C", 0.8333, 0.1667, 0.4106], ["Si", 1.0, 0.5, 0.3702], ["Si", 0.1667, 0.8333, 0.3702], ["Si", 0.0, 0.0, 0.3702], ["Si", 0.1667, 0.3333, 0.3702], ["Si", 0.3333, 0.6667, 0.3702], ["Si", 0.3333, 0.1667, 0.3702], ["Si", 0.5, 0.5, 0.3702], ["Si", 0.6667, 0.8333, 0.3702], ["Si", 0.5, 1.0, 0.3702], ["Si", 0.6667, 0.3333, 0.3702], ["Si", 0.8333, 0.6667, 0.3702], ["Si", 0.8333, 0.1667, 0.3702], ["C", 0.1667, 0.6667, 0.3567], ["C", 0.3333, 0.0, 0.3567], ["C", 0.1667, 0.1667, 0.3567], ["C", 0.3333, 0.5, 0.3567], ["C", 0.5, 0.8333, 0.3567], ["C", 0.5, 0.3333, 0.3567], ["C", 0.6667, 0.6667, 0.3567], ["C", 0.8333, 0.0, 0.3567], ["C", 0.6667, 0.1667, 0.3567], ["C", 0.8333, 0.5, 0.3567], ["C", 0.0, 0.8333, 0.3567], ["C", 0.0, 0.3333, 0.3567], ["H", 0.1667, 0.6667, 0.3338], ["H", 0.3333, 0.0, 0.3338], ["H", 0.1667, 0.1667, 0.3338], ["H", 0.3333, 0.5, 0.3338], ["H", 0.5, 0.8333, 0.3338], ["H", 0.5, 0.3333, 0.3338], ["H", 0.6667, 0.6667, 0.3338], ["H", 0.8333, 0.0, 0.3338], ["H", 0.6667, 0.1667, 0.3338], ["H", 0.8333, 0.5, 0.3338], ["H", 0.0, 0.8333, 0.3338], ["H", 0.0, 0.3333, 0.3338], ["Si", 0.0031, 0.5001, 0.0037], ["Si", 0.1656, 0.8289, 0.9985], ["Si", 0.0023, 0.0042, 1.0], ["Si", 0.1676, 0.3404, 0.9999], ["Si", 0.3446, 0.6732, 0.0016], ["Si", 0.3222, 0.1603, 0.999], ["Si", 0.5031, 0.5035, 0.9983], ["Si", 0.6821, 0.8425, 0.9992], ["Si", 0.503, 0.9996, 0.999], ["Si", 0.6677, 0.3338, 0.0056], ["Si", 0.8396, 0.6665, 0.9983], ["Si", 0.8364, 0.1709, 0.0032], ["C", 0.1712, 0.6683, 0.0139], ["C", 0.3336, 0.9981, 0.0113], ["C", 0.1662, 0.1717, 0.0135], ["C", 0.3371, 0.5017, 0.0133], ["C", 0.5117, 0.8404, 0.0135], ["C", 0.497, 0.3307, 0.0112], ["C", 0.6719, 0.6689, 0.0116], ["C", 0.8394, 0.0054, 0.0146], ["C", 0.6654, 0.1666, 0.014], ["C", 0.8345, 0.4995, 0.0144], ["C", 0.0029, 0.8352, 0.0125], ["C", 0.003, 0.3357, 0.0153], ["Si", 0.1678, 0.6676, 0.0542], ["Si", 0.3327, 0.999, 0.053], ["Si", 0.1662, 0.1675, 0.0538], ["Si", 0.3342, 0.5002, 0.0537], ["Si", 0.5026, 0.8349, 0.0538], ["Si", 0.4987, 0.3327, 0.0537], ["Si", 0.6676, 0.6676, 0.0529], ["Si", 0.8344, 0.0003, 0.0544], ["Si", 0.6658, 0.1661, 0.0548], ["Si", 0.8333, 0.5001, 0.0549], ["Si", 0.0005, 0.8338, 0.0532], ["Si", 0.0013, 0.3336, 0.055], ["C", 0.1667, 0.5, 0.0671], ["C", 0.3333, 0.8333, 0.0671], ["C", 0.1667, 1.0, 0.0671], ["C", 0.3333, 0.3333, 0.0671], ["C", 0.5, 0.6667, 0.0671], ["C", 0.5, 0.1667, 0.0671], ["C", 0.6667, 0.5, 0.0671], ["C", 0.8333, 0.8333, 0.0671], ["C", 0.6667, 1.0, 0.0671], ["C", 0.8333, 0.3333, 0.0671], ["C", 0.0, 0.6667, 0.0671], ["C", 0.0, 0.1667, 0.0671], ["Si", 0.1667, 0.5, 0.1075], ["Si", 0.3333, 0.8333, 0.1075], ["Si", 0.1667, 1.0, 0.1075], ["Si", 0.3333, 0.3333, 0.1075], ["Si", 0.5, 0.6667, 0.1075], ["Si", 0.5, 0.1667, 0.1075], ["Si", 0.6667, 0.5, 0.1075], ["Si", 0.8333, 0.8333, 0.1075], ["Si", 0.6667, 1.0, 0.1075], ["Si", 0.8333, 0.3333, 0.1075], ["Si", 0.0, 0.6667, 0.1075], ["Si", 0.0, 0.1667, 0.1075], ["C", 0.1667, 0.6667, 0.121], ["C", 0.3333, 0.0, 0.121], ["C", 0.1667, 0.1667, 0.121], ["C", 0.3333, 0.5, 0.121], ["C", 0.5, 0.8333, 0.121], ["C", 0.5, 0.3333, 0.121], ["C", 0.6667, 0.6667, 0.121], ["C", 0.8333, 0.0, 0.121], ["C", 0.6667, 0.1667, 0.121], ["C", 0.8333, 0.5, 0.121], ["C", 0.0, 0.8333, 0.121], ["C", 0.0, 0.3333, 0.121], ["Si", 0.1667, 0.6667, 0.1613], ["Si", 0.3333, 0.0, 0.1613], ["Si", 0.1667, 0.1667, 0.1613], ["Si", 0.3333, 0.5, 0.1613], ["Si", 0.5, 0.8333, 0.1613], ["Si", 0.5, 0.3333, 0.1613], ["Si", 0.6667, 0.6667, 0.1613], ["Si", 0.8333, 0.0, 0.1613], ["Si", 0.6667, 0.1667, 0.1613], ["Si", 0.8333, 0.5, 0.1613], ["Si", 0.0, 0.8333, 0.1613], ["Si", 0.0, 0.3333, 0.1613], ["C", 1.0, 0.5, 0.1746], ["C", 0.1667, 0.8333, 0.1746], ["C", 0.0, 0.0, 0.1746], ["C", 0.1667, 0.3333, 0.1746], ["C", 0.3333, 0.6667, 0.1746], ["C", 0.3333, 0.1667, 0.1746], ["C", 0.5, 0.5, 0.1746], ["C", 0.6667, 0.8333, 0.1746], ["C", 0.5, 1.0, 0.1746], ["C", 0.6667, 0.3333, 0.1746], ["C", 0.8333, 0.6667, 0.1746], ["C", 0.8333, 0.1667, 0.1746], ["Si", 1.0, 0.5, 0.2151], ["Si", 0.1667, 0.8333, 0.2151], ["Si", 0.0, 0.0, 0.2151], ["Si", 0.1667, 0.3333, 0.2151], ["Si", 0.3333, 0.6667, 0.2151], ["Si", 0.3333, 0.1667, 0.2151], ["Si", 0.5, 0.5, 0.2151], ["Si", 0.6667, 0.8333, 0.2151], ["Si", 0.5, 1.0, 0.2151], ["Si", 0.6667, 0.3333, 0.2151], ["Si", 0.8333, 0.6667, 0.2151], ["Si", 0.8333, 0.1667, 0.2151], ["C", 0.1667, 0.6667, 0.2286], ["C", 0.3333, 0.0, 0.2286], ["C", 0.1667, 0.1667, 0.2286], ["C", 0.3333, 0.5, 0.2286], ["C", 0.5, 0.8333, 0.2286], ["C", 0.5, 0.3333, 0.2286], ["C", 0.6667, 0.6667, 0.2286], ["C", 0.8333, 0.0, 0.2286], ["C", 0.6667, 0.1667, 0.2286], ["C", 0.8333, 0.5, 0.2286], ["C", 0.0, 0.8333, 0.2286], ["C", 0.0, 0.3333, 0.2286], ["H", 0.1667, 0.6667, 0.2514], ["H", 0.3333, 0.0, 0.2514], ["H", 0.1667, 0.1667, 0.2514], ["H", 0.3333, 0.5, 0.2514], ["H", 0.5, 0.8333, 0.2514], ["H", 0.5, 0.3333, 0.2514], ["H", 0.6667, 0.6667, 0.2514], ["H", 0.8333, 0.0, 0.2514], ["H", 0.6667, 0.1667, 0.2514], ["H", 0.8333, 0.5, 0.2514], ["H", 0.0, 0.8333, 0.2514], ["H", 0.0, 0.3333, 0.2514], ["N", 0.1835, 0.7916, 0.7115], ["O", 0.3847, 0.0634, 0.6759], ["N", 0.2862, 0.993, 0.7796], ["O", 0.9698, 0.8948, 0.8383], ["B", 0.8355, 0.8521, 0.8477], ["B", 0.0512, 0.0491, 0.8295], ["B", 0.2688, 0.8533, 0.7856], ["N", 0.4334, 0.5801, 0.9216], ["Si", 0.8528, 0.8131, 0.7408], ["Si", 0.1508, 0.6483, 0.6323], ["B", 0.4396, 0.9638, 0.8429], ["O", 0.5018, 0.9215, 0.8235], ["B", 0.8354, 0.9065, 0.6347], ["B", 0.2939, 0.0851, 0.8502], ["B", 0.7336, 0.8072, 0.684], ["N", 0.4437, 0.8525, 0.921], ["O", 0.7173, 0.2716, 0.8019], ["Si", 0.6705, 0.2423, 0.7332], ["N", 0.6817, 0.0838, 0.9227], ["O", 0.1318, 0.6201, 0.666], ["B", 0.901, 0.1559, 0.8544], ["O", 0.8205, 0.6451, 0.6253], ["N", 0.6275, 0.2878, 0.6225], ["B", 0.8046, 0.6771, 0.6541], ["B", 0.7575, 0.4375, 0.6839], ["Si", 0.4645, 0.9881, 0.656], ["Si", 0.77, 0.523, 0.9373], ["O", 0.2599, 0.0699, 0.8789], ["O", 0.5066, 0.494, 0.9644], ["O", 0.2868, 0.2204, 0.7659], ["Si", 0.0948, 0.1765, 0.7026], ["O", 0.68, 0.6567, 0.8026], ["N", 0.2174, 0.1077, 0.8287], ["B", 0.7774, 0.0455, 0.9047], ["O", 0.0043, 0.4963, 0.968], ["N", 0.8296, 0.2651, 0.7421], ["Si", 0.7885, 0.241, 0.9404], ["N", 0.8417, 0.9672, 0.9179], ["O", 0.73, 0.8736, 0.9647], ["N", 0.8649, 0.6451, 0.9636], ["Si", 0.2557, 0.7152, 0.6896], ["B", 0.2968, 0.2086, 0.7371], ["O", 0.8517, 0.1226, 0.7882], ["O", 0.0063, 0.1232, 0.8502], ["Si", 0.2078, 0.0933, 0.7919], ["B", 0.4791, 0.1681, 0.6222], ["O", 0.1543, 0.7966, 0.6208], ["B", 0.6611, 0.7701, 0.8084], ["O", 0.7896, 0.095, 0.7023], ["O", 0.3912, 0.8731, 0.8681], ["O", 0.5644, 0.7872, 0.7921], ["N", 0.1983, 0.3369, 0.6215], ["O", 0.5872, 0.749, 0.6798], ["B", 0.1517, 0.0359, 0.898], ["O", 0.2737, 0.1359, 0.9653], ["O", 0.0455, 0.6061, 0.749], ["O", 0.7904, 0.8341, 0.7106], ["O", 0.5123, 0.523, 0.7099], ["O", 0.8745, 0.5894, 0.7919], ["Si", 0.0177, 0.5843, 0.7837], ["Si", 0.4449, 0.5947, 0.6888], ["B", 0.4355, 0.0907, 0.7033], ["N", 0.9766, 0.0286, 0.6232], ["Si", 0.3566, 0.6674, 0.9338], ["O", 0.3853, 0.8358, 0.7785], ["O", 0.0112, 0.5093, 0.6184], ["O", 0.8311, 0.1855, 0.9692], ["O", 0.7226, 0.3487, 0.9482], ["N", 0.5659, 0.0958, 0.7111], ["O", 0.8415, 0.2103, 0.6205], ["N", 0.0238, 0.8312, 0.7393], ["O", 0.9217, 0.5776, 0.9188], ["B", 0.4204, 0.8656, 0.8937], ["O", 0.1775, 0.1248, 0.9211], ["O", 0.3755, 0.6963, 0.9683], ["B", 0.398, 0.0845, 0.7584], ["O", 0.5179, 0.0077, 0.964], ["N", 0.3349, 0.0879, 0.7279], ["N", 0.7639, 0.5769, 0.6789], ["O", 0.3552, 0.4848, 0.6628], ["N", 0.0581, 0.2295, 0.6728], ["B", 0.3412, 0.443, 0.6351], ["Si", 0.6715, 0.5393, 0.7137], ["Si", 0.0859, 0.4329, 0.9435], ["O", 0.2995, 0.657, 0.6193], ["Si", 0.1577, 0.9392, 0.7155], ["N", 0.826, 0.8212, 0.6596], ["O", 0.9468, 0.321, 0.9248], ["O", 0.0008, 0.4324, 0.7946], ["Si", 0.0697, 0.1932, 0.6406], ["N", 0.6829, 0.3851, 0.7119], ["O", 0.1549, 0.8008, 0.9634], ["B", 0.858, 0.952, 0.9486], ["O", 0.1543, 0.3598, 0.9647], ["N", 0.0017, 0.014, 0.9625], ["O", 0.4163, 0.0748, 0.8421], ["Si", 0.7392, 0.242, 0.6427], ["O", 0.2602, 0.2726, 0.7171], ["N", 0.0371, 0.0597, 0.7965], ["B", 0.5214, 0.5373, 0.9348], ["N", 0.7377, 0.6297, 0.7463], ["B", 0.8901, 0.8964, 0.8969], ["B", 0.6695, 0.0885, 0.6921], ["Si", 0.04, 0.6508, 0.9456], ["O", 0.7079, 0.8619, 0.62], ["O", 0.636, 0.5244, 0.9223], ["O", 0.3588, 0.1817, 0.6182], ["Si", 0.722, 0.5684, 0.7809], ["O", 0.1505, 0.735, 0.7973], ["O", 0.3858, 0.8296, 0.669], ["O", 0.0237, 0.9067, 0.8973], ["O", 0.6013, 0.4002, 0.7858], ["O", 0.8111, 0.3702, 0.6667], ["B", 0.4864, 0.851, 0.7978], ["N", 0.4563, 0.0186, 0.6212], ["O", 0.9967, 0.1733, 0.7295], ["Si", 0.8686, 0.2683, 0.803], ["O", 0.4678, 0.4984, 0.6195], ["N", 0.6441, 0.0833, 0.6618], ["O", 0.326, 0.6271, 0.7044], ["B", 0.0731, 0.7254, 0.7341], ["O", 0.807, 0.1021, 0.8781], ["O", 0.0972, 0.0223, 0.6969], ["N", 0.5456, 0.1837, 0.7619], ["O", 0.7292, 0.8559, 0.831], ["O", 0.7941, 0.8213, 0.8759], ["O", 0.8809, 0.2474, 0.8373], ["B", 0.9128, 0.0392, 0.7816], ["B", 0.8705, 0.1821, 0.726], ["B", 0.6208, 0.2826, 0.7853], ["O", 0.8393, 0.9217, 0.763], ["B", 0.1478, 0.0909, 0.9491], ["B", 0.5516, 0.9825, 0.937], ["N", 0.1733, 0.6003, 0.9292]]}, "structure_after_r2scan": {"lattice_angstrom": [[9.228, 5.328, 0.0], [-9.228, 5.328, 0.0], [0.0, 0.0, 46.825]], "sites_fractional": [["Si", 0.9988, 0.4975, 0.5836], ["Si", 0.1618, 0.8274, 0.5859], ["Si", 0.9956, 0.0043, 0.5861], ["Si", 0.1718, 0.3346, 0.5849], ["Si", 0.3269, 0.663, 0.5842], ["Si", 0.3304, 0.166, 0.5833], ["Si", 0.4944, 0.4991, 0.5846], ["Si", 0.6721, 0.8372, 0.5857], ["Si", 0.4904, 0.996, 0.5857], ["Si", 0.66, 0.3275, 0.5859], ["Si", 0.8281, 0.6596, 0.5896], ["Si", 0.8314, 0.1717, 0.5848], ["C", 0.1635, 0.6657, 0.5701], ["C", 0.326, 0.9959, 0.5711], ["C", 0.1637, 0.1646, 0.5717], ["C", 0.3316, 0.5009, 0.5706], ["C", 0.499, 0.8317, 0.574], ["C", 0.4983, 0.3343, 0.5713], ["C", 0.6662, 0.6656, 0.5735], ["C", 0.832, 0.0041, 0.5713], ["C", 0.6614, 0.1628, 0.5715], ["C", 0.8289, 0.4965, 0.5733], ["C", 0.9942, 0.8315, 0.5749], ["C", 0.0018, 0.3325, 0.5716], ["Si", 0.1662, 0.6667, 0.5308], ["Si", 0.3315, 0.9987, 0.5313], ["Si", 0.1657, 0.1656, 0.5314], ["Si", 0.3326, 0.5, 0.531], ["Si", 0.5002, 0.8335, 0.5322], ["Si", 0.5004, 0.3338, 0.5313], ["Si", 0.6672, 0.6663, 0.5324], ["Si", 0.8331, 0.0011, 0.5315], ["Si", 0.6656, 0.1656, 0.5316], ["Si", 0.8318, 0.4994, 0.5322], ["Si", 0.9985, 0.8326, 0.5328], ["Si", 0.0007, 0.333, 0.5314], ["C", 0.1667, 0.5, 0.5182], ["C", 0.3333, 0.8333, 0.5182], ["C", 0.1667, 1.0, 0.5182], ["C", 0.3333, 0.3333, 0.5182], ["C", 0.5, 0.6667, 0.5182], ["C", 0.5, 0.1667, 0.5182], ["C", 0.6667, 0.5, 0.5182], ["C", 0.8333, 0.8333, 0.5182], ["C", 0.6667, 1.0, 0.5182], ["C", 0.8333, 0.3333, 0.5182], ["C", 0.0, 0.6667, 0.5182], ["C", 0.0, 0.1667, 0.5182], ["Si", 0.1667, 0.5, 0.4777], ["Si", 0.3333, 0.8333, 0.4777], ["Si", 0.1667, 1.0, 0.4777], ["Si", 0.3333, 0.3333, 0.4777], ["Si", 0.5, 0.6667, 0.4777], ["Si", 0.5, 0.1667, 0.4777], ["Si", 0.6667, 0.5, 0.4777], ["Si", 0.8333, 0.8333, 0.4777], ["Si", 0.6667, 1.0, 0.4777], ["Si", 0.8333, 0.3333, 0.4777], ["Si", 0.0, 0.6667, 0.4777], ["Si", 0.0, 0.1667, 0.4777], ["C", 0.1667, 0.6667, 0.4642], ["C", 0.3333, 0.0, 0.4642], ["C", 0.1667, 0.1667, 0.4642], ["C", 0.3333, 0.5, 0.4642], ["C", 0.5, 0.8333, 0.4642], ["C", 0.5, 0.3333, 0.4642], ["C", 0.6667, 0.6667, 0.4642], ["C", 0.8333, 0.0, 0.4642], ["C", 0.6667, 0.1667, 0.4642], ["C", 0.8333, 0.5, 0.4642], ["C", 0.0, 0.8333, 0.4642], ["C", 0.0, 0.3333, 0.4642], ["Si", 0.1667, 0.6667, 0.4239], ["Si", 0.3333, 0.0, 0.4239], ["Si", 0.1667, 0.1667, 0.4239], ["Si", 0.3333, 0.5, 0.4239], ["Si", 0.5, 0.8333, 0.4239], ["Si", 0.5, 0.3333, 0.4239], ["Si", 0.6667, 0.6667, 0.4239], ["Si", 0.8333, 0.0, 0.4239], ["Si", 0.6667, 0.1667, 0.4239], ["Si", 0.8333, 0.5, 0.4239], ["Si", 0.0, 0.8333, 0.4239], ["Si", 0.0, 0.3333, 0.4239], ["C", 1.0, 0.5, 0.4106], ["C", 0.1667, 0.8333, 0.4106], ["C", 0.0, 0.0, 0.4106], ["C", 0.1667, 0.3333, 0.4106], ["C", 0.3333, 0.6667, 0.4106], ["C", 0.3333, 0.1667, 0.4106], ["C", 0.5, 0.5, 0.4106], ["C", 0.6667, 0.8333, 0.4106], ["C", 0.5, 1.0, 0.4106], ["C", 0.6667, 0.3333, 0.4106], ["C", 0.8333, 0.6667, 0.4106], ["C", 0.8333, 0.1667, 0.4106], ["Si", 1.0, 0.5, 0.3702], ["Si", 0.1667, 0.8333, 0.3702], ["Si", 0.0, 0.0, 0.3702], ["Si", 0.1667, 0.3333, 0.3702], ["Si", 0.3333, 0.6667, 0.3702], ["Si", 0.3333, 0.1667, 0.3702], ["Si", 0.5, 0.5, 0.3702], ["Si", 0.6667, 0.8333, 0.3702], ["Si", 0.5, 1.0, 0.3702], ["Si", 0.6667, 0.3333, 0.3702], ["Si", 0.8333, 0.6667, 0.3702], ["Si", 0.8333, 0.1667, 0.3702], ["C", 0.1667, 0.6667, 0.3567], ["C", 0.3333, 0.0, 0.3567], ["C", 0.1667, 0.1667, 0.3567], ["C", 0.3333, 0.5, 0.3567], ["C", 0.5, 0.8333, 0.3567], ["C", 0.5, 0.3333, 0.3567], ["C", 0.6667, 0.6667, 0.3567], ["C", 0.8333, 0.0, 0.3567], ["C", 0.6667, 0.1667, 0.3567], ["C", 0.8333, 0.5, 0.3567], ["C", 0.0, 0.8333, 0.3567], ["C", 0.0, 0.3333, 0.3567], ["H", 0.1667, 0.6667, 0.3338], ["H", 0.3333, 0.0, 0.3338], ["H", 0.1667, 0.1667, 0.3338], ["H", 0.3333, 0.5, 0.3338], ["H", 0.5, 0.8333, 0.3338], ["H", 0.5, 0.3333, 0.3338], ["H", 0.6667, 0.6667, 0.3338], ["H", 0.8333, 0.0, 0.3338], ["H", 0.6667, 0.1667, 0.3338], ["H", 0.8333, 0.5, 0.3338], ["H", 0.0, 0.8333, 0.3338], ["H", 0.0, 0.3333, 0.3338], ["Si", 0.0023, 0.4985, 0.0034], ["Si", 0.165, 0.8276, 0.9981], ["Si", 0.0023, 0.0027, 0.9996], ["Si", 0.1672, 0.3393, 0.9997], ["Si", 0.344, 0.6722, 0.0011], ["Si", 0.3226, 0.16, 0.9987], ["Si", 0.5024, 0.5024, 0.9981], ["Si", 0.6815, 0.8409, 0.9988], ["Si", 0.5029, 0.9983, 0.9982], ["Si", 0.6676, 0.3327, 0.0049], ["Si", 0.8383, 0.6644, 0.998], ["Si", 0.8356, 0.1699, 0.0026], ["C", 0.1708, 0.6672, 0.0137], ["C", 0.3337, 0.9972, 0.011], ["C", 0.1662, 0.1711, 0.0134], ["C", 0.3367, 0.5011, 0.0131], ["C", 0.5109, 0.8392, 0.0132], ["C", 0.4968, 0.33, 0.0113], ["C", 0.671, 0.6676, 0.0117], ["C", 0.8389, 0.0048, 0.0143], ["C", 0.6647, 0.1653, 0.0139], ["C", 0.8343, 0.4985, 0.0145], ["C", 0.0023, 0.8337, 0.0124], ["C", 0.0022, 0.3343, 0.0151], ["Si", 0.1678, 0.6673, 0.0539], ["Si", 0.3328, 0.9987, 0.0527], ["Si", 0.166, 0.1675, 0.0535], ["Si", 0.334, 0.5, 0.0535], ["Si", 0.5027, 0.8348, 0.0534], ["Si", 0.4988, 0.3323, 0.0535], ["Si", 0.6675, 0.6674, 0.0527], ["Si", 0.8345, 0.0004, 0.054], ["Si", 0.6655, 0.1659, 0.0544], ["Si", 0.8331, 0.4998, 0.0547], ["Si", 0.0002, 0.8334, 0.053], ["Si", 0.0011, 0.3333, 0.0547], ["C", 0.1667, 0.5, 0.0671], ["C", 0.3333, 0.8333, 0.0671], ["C", 0.1667, 1.0, 0.0671], ["C", 0.3333, 0.3333, 0.0671], ["C", 0.5, 0.6667, 0.0671], ["C", 0.5, 0.1667, 0.0671], ["C", 0.6667, 0.5, 0.0671], ["C", 0.8333, 0.8333, 0.0671], ["C", 0.6667, 1.0, 0.0671], ["C", 0.8333, 0.3333, 0.0671], ["C", 0.0, 0.6667, 0.0671], ["C", 0.0, 0.1667, 0.0671], ["Si", 0.1667, 0.5, 0.1075], ["Si", 0.3333, 0.8333, 0.1075], ["Si", 0.1667, 1.0, 0.1075], ["Si", 0.3333, 0.3333, 0.1075], ["Si", 0.5, 0.6667, 0.1075], ["Si", 0.5, 0.1667, 0.1075], ["Si", 0.6667, 0.5, 0.1075], ["Si", 0.8333, 0.8333, 0.1075], ["Si", 0.6667, 1.0, 0.1075], ["Si", 0.8333, 0.3333, 0.1075], ["Si", 0.0, 0.6667, 0.1075], ["Si", 0.0, 0.1667, 0.1075], ["C", 0.1667, 0.6667, 0.121], ["C", 0.3333, 0.0, 0.121], ["C", 0.1667, 0.1667, 0.121], ["C", 0.3333, 0.5, 0.121], ["C", 0.5, 0.8333, 0.121], ["C", 0.5, 0.3333, 0.121], ["C", 0.6667, 0.6667, 0.121], ["C", 0.8333, 0.0, 0.121], ["C", 0.6667, 0.1667, 0.121], ["C", 0.8333, 0.5, 0.121], ["C", 0.0, 0.8333, 0.121], ["C", 0.0, 0.3333, 0.121], ["Si", 0.1667, 0.6667, 0.1613], ["Si", 0.3333, 0.0, 0.1613], ["Si", 0.1667, 0.1667, 0.1613], ["Si", 0.3333, 0.5, 0.1613], ["Si", 0.5, 0.8333, 0.1613], ["Si", 0.5, 0.3333, 0.1613], ["Si", 0.6667, 0.6667, 0.1613], ["Si", 0.8333, 0.0, 0.1613], ["Si", 0.6667, 0.1667, 0.1613], ["Si", 0.8333, 0.5, 0.1613], ["Si", 0.0, 0.8333, 0.1613], ["Si", 0.0, 0.3333, 0.1613], ["C", 1.0, 0.5, 0.1746], ["C", 0.1667, 0.8333, 0.1746], ["C", 0.0, 0.0, 0.1746], ["C", 0.1667, 0.3333, 0.1746], ["C", 0.3333, 0.6667, 0.1746], ["C", 0.3333, 0.1667, 0.1746], ["C", 0.5, 0.5, 0.1746], ["C", 0.6667, 0.8333, 0.1746], ["C", 0.5, 1.0, 0.1746], ["C", 0.6667, 0.3333, 0.1746], ["C", 0.8333, 0.6667, 0.1746], ["C", 0.8333, 0.1667, 0.1746], ["Si", 1.0, 0.5, 0.2151], ["Si", 0.1667, 0.8333, 0.2151], ["Si", 0.0, 0.0, 0.2151], ["Si", 0.1667, 0.3333, 0.2151], ["Si", 0.3333, 0.6667, 0.2151], ["Si", 0.3333, 0.1667, 0.2151], ["Si", 0.5, 0.5, 0.2151], ["Si", 0.6667, 0.8333, 0.2151], ["Si", 0.5, 1.0, 0.2151], ["Si", 0.6667, 0.3333, 0.2151], ["Si", 0.8333, 0.6667, 0.2151], ["Si", 0.8333, 0.1667, 0.2151], ["C", 0.1667, 0.6667, 0.2286], ["C", 0.3333, 0.0, 0.2286], ["C", 0.1667, 0.1667, 0.2286], ["C", 0.3333, 0.5, 0.2286], ["C", 0.5, 0.8333, 0.2286], ["C", 0.5, 0.3333, 0.2286], ["C", 0.6667, 0.6667, 0.2286], ["C", 0.8333, 0.0, 0.2286], ["C", 0.6667, 0.1667, 0.2286], ["C", 0.8333, 0.5, 0.2286], ["C", 0.0, 0.8333, 0.2286], ["C", 0.0, 0.3333, 0.2286], ["H", 0.1667, 0.6667, 0.2514], ["H", 0.3333, 0.0, 0.2514], ["H", 0.1667, 0.1667, 0.2514], ["H", 0.3333, 0.5, 0.2514], ["H", 0.5, 0.8333, 0.2514], ["H", 0.5, 0.3333, 0.2514], ["H", 0.6667, 0.6667, 0.2514], ["H", 0.8333, 0.0, 0.2514], ["H", 0.6667, 0.1667, 0.2514], ["H", 0.8333, 0.5, 0.2514], ["H", 0.0, 0.8333, 0.2514], ["H", 0.0, 0.3333, 0.2514], ["N", 0.1902, 0.7793, 0.7115], ["O", 0.3862, 0.0525, 0.6762], ["N", 0.2947, 0.9731, 0.7797], ["O", 0.9655, 0.8681, 0.8389], ["B", 0.8327, 0.8314, 0.8483], ["B", 0.054, 0.0217, 0.8306], ["B", 0.2763, 0.8324, 0.7849], ["N", 0.4283, 0.5722, 0.9215], ["Si", 0.8579, 0.7959, 0.7414], ["Si", 0.1519, 0.6435, 0.6324], ["B", 0.4682, 0.9577, 0.8407], ["O", 0.5216, 0.9305, 0.8175], ["B", 0.8381, 0.8998, 0.6351], ["B", 0.2979, 0.0553, 0.8516], ["B", 0.7393, 0.7979, 0.6848], ["N", 0.4508, 0.8478, 0.9202], ["O", 0.7284, 0.2553, 0.8019], ["Si", 0.6748, 0.2263, 0.7326], ["N", 0.6847, 0.0785, 0.922], ["O", 0.1354, 0.6116, 0.6659], ["B", 0.9133, 0.1424, 0.8545], ["O", 0.8205, 0.6389, 0.6247], ["N", 0.6265, 0.2799, 0.6223], ["B", 0.807, 0.6689, 0.6541], ["B", 0.7605, 0.4263, 0.6834], ["Si", 0.4646, 0.9789, 0.6559], ["Si", 0.7689, 0.5196, 0.9368], ["O", 0.2609, 0.0395, 0.8803], ["O", 0.5057, 0.4919, 0.9643], ["O", 0.2895, 0.2, 0.7675], ["Si", 0.104, 0.1603, 0.7033], ["O", 0.6871, 0.6379, 0.8029], ["N", 0.2196, 0.0741, 0.83], ["B", 0.7826, 0.0404, 0.9043], ["O", 0.0036, 0.4939, 0.9677], ["N", 0.8343, 0.2481, 0.7405], ["Si", 0.7891, 0.2371, 0.9394], ["N", 0.8443, 0.9603, 0.9177], ["O", 0.731, 0.8703, 0.9647], ["N", 0.8625, 0.6408, 0.9632], ["Si", 0.2612, 0.7046, 0.6894], ["B", 0.302, 0.1916, 0.7389], ["O", 0.8614, 0.1075, 0.7873], ["O", 0.0107, 0.0981, 0.8519], ["Si", 0.2122, 0.0688, 0.7931], ["B", 0.4775, 0.1625, 0.6229], ["O", 0.1546, 0.7912, 0.6207], ["B", 0.6636, 0.7489, 0.8082], ["O", 0.7942, 0.0803, 0.7005], ["O", 0.4555, 0.8662, 0.8651], ["O", 0.5699, 0.766, 0.791], ["N", 0.2018, 0.3326, 0.6215], ["O", 0.5926, 0.7408, 0.6808], ["B", 0.1524, 0.0151, 0.8986], ["O", 0.2751, 0.1354, 0.9652], ["O", 0.0518, 0.59, 0.7483], ["O", 0.7977, 0.8196, 0.7111], ["O", 0.5164, 0.5096, 0.7096], ["O", 0.8826, 0.5721, 0.7913], ["Si", 0.026, 0.5673, 0.7831], ["Si", 0.4512, 0.5857, 0.6892], ["B", 0.4389, 0.0767, 0.7037], ["N", 0.9789, 0.0235, 0.6233], ["Si", 0.3557, 0.6647, 0.9334], ["O", 0.388, 0.8096, 0.7763], ["O", 0.0122, 0.5063, 0.6182], ["O", 0.8304, 0.1847, 0.9688], ["O", 0.7227, 0.3451, 0.9469], ["N", 0.5688, 0.0789, 0.7107], ["O", 0.8404, 0.2053, 0.6196], ["N", 0.0291, 0.8157, 0.7394], ["O", 0.921, 0.5763, 0.9185], ["B", 0.4566, 0.8601, 0.8917], ["O", 0.1784, 0.1119, 0.9205], ["O", 0.3757, 0.6957, 0.9678], ["B", 0.4055, 0.0665, 0.7586], ["O", 0.518, 0.0051, 0.9633], ["N", 0.3411, 0.0725, 0.7288], ["N", 0.767, 0.5661, 0.6786], ["O", 0.3619, 0.4788, 0.6628], ["N", 0.0753, 0.2207, 0.6736], ["B", 0.3449, 0.4389, 0.6351], ["Si", 0.6755, 0.5254, 0.7138], ["Si", 0.0863, 0.4311, 0.9432], ["O", 0.2988, 0.6507, 0.6189], ["Si", 0.1643, 0.9251, 0.7162], ["N", 0.8281, 0.8121, 0.6595], ["O", 0.949, 0.3187, 0.9245], ["O", 0.0106, 0.4154, 0.7934], ["Si", 0.081, 0.1857, 0.6412], ["N", 0.6856, 0.3703, 0.7111], ["O", 0.1518, 0.7986, 0.963], ["B", 0.8596, 0.9479, 0.9483], ["O", 0.1537, 0.358, 0.9645], ["N", 0.0034, 0.0115, 0.9622], ["O", 0.4265, 0.0544, 0.8447], ["Si", 0.7385, 0.233, 0.6424], ["O", 0.2655, 0.2561, 0.7188], ["N", 0.0431, 0.0397, 0.7976], ["B", 0.5176, 0.5315, 0.9345], ["N", 0.7428, 0.6126, 0.7464], ["B", 0.8908, 0.8848, 0.8974], ["B", 0.6725, 0.0746, 0.6913], ["Si", 0.0391, 0.6482, 0.9452], ["O", 0.7114, 0.8558, 0.6199], ["O", 0.633, 0.5194, 0.9223], ["O", 0.3578, 0.1765, 0.6183], ["Si", 0.729, 0.5503, 0.781], ["O", 0.1584, 0.7155, 0.797], ["O", 0.3885, 0.8185, 0.6681], ["O", 0.0214, 0.8884, 0.8987], ["O", 0.6105, 0.3817, 0.7857], ["O", 0.8154, 0.3618, 0.6657], ["B", 0.4962, 0.8365, 0.7948], ["N", 0.4549, 0.013, 0.6212], ["O", 0.9969, 0.1492, 0.729], ["Si", 0.88, 0.2528, 0.8025], ["O", 0.4703, 0.4959, 0.619], ["N", 0.645, 0.0745, 0.6611], ["O", 0.3311, 0.617, 0.7043], ["B", 0.0791, 0.7109, 0.7342], ["O", 0.816, 0.0988, 0.8781], ["O", 0.1063, 0.0074, 0.6966], ["N", 0.5534, 0.1658, 0.7619], ["O", 0.7268, 0.8337, 0.8314], ["O", 0.793, 0.807, 0.8769], ["O", 0.9008, 0.2346, 0.8364], ["B", 0.9208, 0.0215, 0.7822], ["B", 0.8744, 0.1633, 0.7249], ["B", 0.6306, 0.2643, 0.7853], ["O", 0.8461, 0.9043, 0.7637], ["B", 0.1489, 0.0859, 0.9486], ["B", 0.5537, 0.9783, 0.9363], ["N", 0.1726, 0.5991, 0.9292]]}, "definitions": "The barrier for holes is the channel's valence edge less the insulator's, and that for electrons is the insulator's conduction edge less the channel's. By our own rule, the glass's valence edge passes over one filled level for every 20 anions, which in oxides usually puts it 0.2 to 0.7 eV under the highest, and with nitrogen can put it further. Its conduction edge passes over up to as many empty levels that are spread over fewer than ten atoms.", "run_times": ["r²SCAN and HSE06 on the channel's crystal (8 atoms): 8 s on 16 vCPUs (Intel Xeon).", "melt, quench and vibrations of the glass with PET-MAD, 6 runs (129 atoms): 2,618 to 5,615 s each on 4 vCPUs (AMD EPYC).", "r²SCAN relaxation of the glass in the DFT code, 6 runs (129 atoms): 189 to 441 s each on 16 vCPUs (AMD EPYC, Intel Xeon).", "levels of the glass in the DFT code, once with HSE06 and twice with dielectric-dependent PBE0, 6 runs (129 atoms): 208 to 407 s each on 16 vCPUs (AMD EPYC).", "melt and quench of the insulator on the channel with PET-MAD, 10 runs (302 atoms): 709 to 1,896 s each on 16 vCPUs (AMD EPYC, Intel Xeon).", "r²SCAN relaxation of the stack in the DFT code, 10 runs (398 atoms): 198 to 577 s each on 16 vCPUs (AMD EPYC, Intel Xeon)."]}